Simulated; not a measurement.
{"formula": "RbZn2(BO3)Br2", "space_group": "R32", "property": "large polarons", "method": {"name": "r²SCAN, by Fröhlich's model and Feynman's solution of it, from the band masses, the Born charges and the vibrations at Γ", "program": "dft", "known_error": "In our tests on six simple semiconductors and halides, the electrons' coupling lay within 20% of the value that follows from measurements in five (listed by Devreese, arXiv:cond-mat/0004497) and was half of it in CuCl (whose measured phonon we took from memory), and holes, edges of d or f bands and compounds of Pb, Bi or Po weren't tested."}, "notes": ["Spin–orbit coupling is left out. Where an edge is made of the levels of Br, other than s levels, it can change that carrier's mass severalfold, and the other values change with the mass.", "Masses are in electron masses, at the polar phonons' energy from each band edge, and α is the Fröhlich coupling. The model leaves out short-range forces, which can trap a carrier whatever its α.", "Here k is in the reciprocal vectors of the cell that is given.", "The remaining notes are on the crystal's structure and ground state.", "The gap in r²SCAN is typically 20 to 30% too narrow, by our tests."], "caution": "Some of these results are doubtful; see the notes after them.", "values": {"electron_frohlich_coupling": 2.73, "electron_polaron_binding_meV": 90, "electron_polaron_mass_m_e": 0.76, "hole_frohlich_coupling": 7.34, "hole_polaron_binding_meV": null, "hole_polaron_mass_m_e": null, "mean_longitudinal_polar_phonon_meV": 32}, "structure": {"cell": {"a": 4.986, "c": 29.466}, "sites": [["Rb", "3a", 0, 0, 0], ["Zn", "6c", 0, 0, 0.1902], ["B", "3b", 0, 0, 0.5], ["O", "9e", 0.2759, 0, 0.5], ["Br", "6c", 0, 0, 0.2717]], "relaxed_in": "r²SCAN", "starting_structure": "a calculated one from the Open Quantum Materials Database"}, "ground_state": {"method": "r²SCAN", "program": "dft", "energy_above_hull_meV_per_atom": 0, "magnetic_order": "none"}, "notes_on_the_results": {"notes": ["ε∞ is 2.55 and ε₀ is 4.73, and 1/ε∞ − 1/ε₀, as a mean over directions, is 0.181. The longitudinal polar modes that screen most lie between 12 and 160 meV. One mean stands for them only roughly.", "Electrons, at Γ: the conductivity mass is 0.44, and α uses ⟨√m⟩² = 0.44. Summed over the polar modes, α is 2.73, and with a mean phonon of 32 meV the length √(ħ/2mω) is 16.6 Å. The polaron is bound by 89.7 meV, and its mass is 0.76.", "Holes, at a point near k = (0.33, 0.33, 0): the conductivity mass is 2.2, and α uses ⟨√m⟩² = 3.0. Summed over the polar modes, α is 7.34, and with a mean phonon of 30 meV the length √(ħ/2mω) is 6.5 Å. The polaron is bound by 261 meV, and its mass is 230. With the band's anisotropy, the coupling is taken to add to the polaron's mass as α = 9.87 would in a round band. By direction and band, the masses run from about 1.4 to 43 or more, so one mass stands for them only roughly. The polaron's binding and mass count as no value, since so strongly coupled a carrier may well trap itself and hop, which a large polaron's model doesn't describe."]}, "run_times": {"this_property": ["r²SCAN DFPT Γ-point phonons, permittivity and Born charges with their ground state (9 atoms, 49 k-points, further k-points of its own for the field's response): 15 s on 16 vCPUs (AMD EPYC).", "r²SCAN single point with band energies, 2 runs (9 atoms, 49 k-points): 9 s (bands at 1 k-point) and 20 s (bands at 56 k-points) on 4 vCPUs (AMD EPYC).", "r²SCAN single point with band energies (9 atoms, 49 k-points, bands at 197 k-points): 13 s on 16 vCPUs (AMD EPYC).", "Together these used 9.4 vCPU-minutes."]}}